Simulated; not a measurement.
{"formula": "ScAl7N8", "space_group": "Cm", "property": "a dopant's or impurity's charge states, levels and formation energy", "of": {"defect": "Ge on Al's site", "site": ["Al", "2a", 0.5068, 0, 0.0055]}, "series": ["Guests on Al's site in ScAl7N8 (Cm)", "Ge on Al's site in different crystals"], "results": {"r²SCAN": {"method": {"name": "r²SCAN supercell at one k-point, searched from several starting structures in PBEsol, corrected for its size, and set against HSE06's band edges, with the energies of the states that are stable or nearly so from a larger supercell of 128 atoms", "program": "VASP 6.6.1 for the supercells and the alignment of the band edges, and our DFT code for the host's permittivities, gap in HSE06 and competing phases, with our own scripts for the search, the relaxations and the size correction", "known_error": "As it's run here, 16 levels of single donors were 0.12 eV from measured ones on average, or 39% of their mean depth. It gave no value for 4 more, which may be the harder ones. The tests of the method as it's run here weren't blind: the calculation, and our rules for which values count, were refined after results on those cases had been seen, though nothing was fitted to them. With earlier builds and no larger supercell, a blind test missed our pass mark on 20 donors, whose depths were 0.15 eV from measured ones on average (75% of the mean depth). Formation energies were checked only for 8 interstitial 3d metals in Si, and were 0.43 eV (16%) from measured ones on average, and mostly too low.", "formation_energies": "They are VASP's, all lowered by 0.09 eV, which is our DFT code's difference from it on single points at a charge of +1, each with its own elements. That is because VASP's PAW files here are lighter."}, "values": {"host_band_gap_in_HSE06_eV": 5.35, "stable_charges": null, "transition_levels": [{"charges": "+1/0", "above_valence_band_eV": null, "below_conduction_band_eV": null}, {"charges": "0/-1", "above_valence_band_eV": null, "below_conduction_band_eV": null}, {"charges": "-1/-2", "below_conduction_band_eV": 0.0}], "formation_energy_with_fermi_level_at_valence_band_top_eV": {"+1": -2.03, "0": null, "-1": 6.75, "-2": 12.1, "-3": 17.47, "-4": 23.45}, "formation_energy_with_fermi_level_in_mid_gap_eV": 0.64, "growth_for_these_energies": {"favours_the_defect": "most", "chemical_potentials_from_elements_at_0_K_eV": {"Ge": 0.0, "Al": -2.23}, "in_equilibrium_with": ["the phases into which the crystal would decompose, in its place", "elemental Ge", "N₂ gas at 1000 K and 1 bar", "solid AlN from the Materials Project"]}, "unpaired_electrons": {"+1": 0, "0": 1, "-1": 0, "-2": 1}}, "bader_charges": {"method": "Bader's partition of r²SCAN's density in our DFT code, on VASP's structures and spins, in units of e. They are usually much smaller than formal charges.", "by_the_cell's_charge": {"+1": {"guest": 2.03, "atom_that_it_replaces": 2.5, "nearest_neighbours": [{"element": "N", "count": 4, "mean_charge": -2.13, "in_the_perfect_crystal": -2.42}]}, "−1": {"guest": 0.99, "atom_that_it_replaces": 2.5, "nearest_neighbours": [{"element": "N", "count": 3, "mean_charge": -2.17, "in_the_perfect_crystal": -2.39}]}, "−2": {"guest": 0.47, "atom_that_it_replaces": 2.5, "nearest_neighbours": [{"element": "N", "count": 4, "mean_charge": -2.23, "in_the_perfect_crystal": -2.42}]}}}, "second_code": {"method": "Our DFT code repeated the stable states in r²SCAN as single points on VASP's structures and spins, with its own PAW files and its own energies of the elements. It then searched each for a lower electronic state, with the spin free and the atoms held. The structures, the band edges, any change in a larger supercell and any hydrogen-like estimate are taken from the first calculation, so those aren't checked. For a localised carrier only the closed shell at its structure was repeated, since its energy is taken from that.", "levels_above_valence_band": {"(−1/−2)": {"difference_as_percent_of_the_gap": 0.0}}, "formation_energy_from_the_elements_in_mid_gap": {"VASP_eV": 2.95, "dft_eV": 2.87, "difference_as_percent": -3.0}, "search_by_charge": {"+1": "It found no state more than 0.05 eV lower.", "−1": "It found no state more than 0.05 eV lower.", "−2": "It found no state more than 0.05 eV lower."}}, "g0w0": {"method": "Our DFT code ran G₀W₀ from r²SCAN, without spin–orbit coupling, on the host's own cell, with a k-mesh of 3×3×3, and on the defect's closed shells, with the supercell's 64 sites and one k-point. A closed shell's quasiparticle gives the level with the atoms held, and our own code corrects that for the cell's size, taking its charge as a point. VASP's energy of the relaxation that follows is added where an electron leaves, and subtracted where one arrives. A level that takes several electrons at once is the mean of its steps. These levels weren't converged in the cell's size or checked against measurements, and a d or f level can depend strongly on the functional from which G₀W₀ starts.", "host's_gap_eV": 5.98, "levels": {"(−1/−2)": {"r²SCAN's_level_as_percent_of_HSE06's_gap": 100, "G₀W₀'s_level_above_its_valence_band_eV": 5.82, "as_percent_of_its_gap": 97, "steps": [{"from_charge": -1, "to_charge": -2, "G₀W₀'s_level_with_the_atoms_held_eV": 6.66, "r²SCAN's_relaxation_energy_eV": 0.89, "change_in_a_larger_supercell_eV": 0.05}]}}}}, "HSE06": {"method": {"name": "HSE06 supercell at one k-point, with the atoms relaxed from where r²SCAN left them after a search in PBEsol, and also from where the other hybrid did, and corrected for its size, with r²SCAN's changes of energy in a larger supercell of 128 atoms", "program": "Our DFT code, after the semilocal runs in VASP 6.6.1, with our own scripts for the search, the relaxations and the size correction", "known_error": "As it's run here, 19 levels of single donors were 0.10 eV from measured ones on average, or 32% of their mean depth. It gave no value for 1 more, which may be the harder ones. The tests of the method as it's run here weren't blind: the calculation, and our rules for which values count, were refined after results on those cases had been seen, though nothing was fitted to them. With an earlier build of VASP, no larger supercell and the atoms held, a blind test missed our pass mark on 20 donors, whose depths were 0.13 eV from measured ones on average (59% of the mean depth)."}, "values": {"host_band_gap_eV": 5.35, "stable_charges": [1, -1, -3], "further_charges_may_be_stable": true, "transition_levels": [{"charges": "+1/-1", "above_valence_band_eV": 4.42, "below_conduction_band_eV": 0.93}, {"charges": "-1/-3", "above_valence_band_eV": 5.3, "below_conduction_band_eV": 0.04}]}}, "DD-RSH-CAM": {"method": {"name": "DD-RSH-CAM supercell at one k-point, with the atoms relaxed from where r²SCAN left them after a search in PBEsol, and corrected for its size, with r²SCAN's changes of energy in a larger supercell of 128 atoms", "program": "Our DFT code, after the semilocal runs in VASP 6.6.1, with our own scripts for the search, the relaxations and the size correction", "known_error": "As it's run here, 20 levels of single donors were 0.15 eV from measured ones on average, or 50% of their mean depth, and mostly too deep. The tests of the method as it's run here weren't blind: the calculation, and our rules for which values count, were refined after results on those cases had been seen, though nothing was fitted to them. With an earlier build of VASP, no larger supercell and the atoms held, a blind test missed our pass mark on 17 donors, whose depths were 0.19 eV from measured ones on average (79% of the mean depth)."}, "values": {"host_band_gap_eV": 6.0, "stable_charges": [1, -1, -3], "further_charges_may_be_stable": true, "transition_levels": [{"charges": "+1/-1", "above_valence_band_eV": 5.01, "below_conduction_band_eV": 0.99}, {"charges": "-1/-3", "above_valence_band_eV": 5.87, "below_conduction_band_eV": 0.14}]}}}, "formation_energy_from_the_elements_in_mid_gap": {"about": "The guest comes from its element at 0 K, and any atom that it replaces returns to its own, so no compound limits their chemical potentials. The Fermi level is in the middle of HSE06's gap, and each method has its own lowest charge there. The elements have r²SCAN's structures and magnetic orders in each method, but for weak moments and moves worth under 0.05 eV, and any change that r²SCAN found in a larger supercell is added in each. Unless it's noted otherwise, the r²SCAN and rev-vdW-DF2 values are VASP's, shifted by our DFT code's difference from it on single points in r²SCAN. The HSE06 value comes from the same code and supercells as its levels, with no dispersion forces. The rev-vdW-DF2 value comes from single points in VASP on r²SCAN's structures and spins, at each charge within 0.5 eV of the lowest in r²SCAN. HSE06's and rev-vdW-DF2's formation energies haven't been checked against measurements.", "r²SCAN": {"program": "VASP, shifted towards our DFT code", "charge": 1, "energy_eV": 2.87}, "HSE06": {"program": "our DFT code", "charge": 1, "energy_eV": 2.74, "by_charge_with_fermi_level_at_valence_band_top_eV": {"+1": 0.07, "−1": 8.9, "−3": 19.51}}, "rev-vdW-DF2": {"program": "VASP, shifted towards our DFT code", "charge": 1, "energy_eV": 2.87}, "agreement": {"on_the_sign": "they agree", "spread_eV": 0.13, "spread_as_percent_of_the_mean_size": 5}}, "explaining_quantities": {"about": "These are for the first supercell, and the charges that came out stable, except those whose energy is only an estimate. Each functional relaxes from the last one's structure, and stops once it's predicted to gain under 8 meV more (16 in r²SCAN, after its first step), so distances may be a few hundredths of an Å off its own minimum, or still the last one's. One k-point can split bonds that should be equal, by as much as 6% for a soft centre in a narrow gap, and so a splitting of that size doesn't show a real distortion. A guest's move off its site may be false too. Orbitals are Kohn–Sham ones at the supercell's one k-point, which misses the band edges, and count from that functional's own valence-band top with no correction for the cell's charge, so they aren't transition levels. The nearest atoms needn't all be bonded.", "host_band_edges_on_r²SCAN's_structure_with_the_mean_potentials_aligned": {"r²SCAN": {"valence_band_top_eV": 0.0, "conduction_band_bottom_eV": 4.67}, "HSE06": {"valence_band_top_eV": -0.62, "conduction_band_bottom_eV": 4.72}}, "host_static_permittivity_in_r²SCAN_principal_values": [8.4, 8.5, 10.1], "r²SCAN": {"moments_and_shares": "within VASP's atomic spheres", "nearest_atoms_of_the_replaced_atom_Å": {"N": [1.87, 1.87, 1.93, 1.95]}, "by_charge": {"+1": {"is_settled": false, "no_atom_moved_in_this_functional": true, "nearest_atoms_Å": {"N": [1.87, 1.87, 1.93, 1.94]}, "guest_off_its_site_Å": 0.0, "largest_move_of_a_host_atom_Å": 0.03, "the_cell's_moment_μB": 0, "highest_filled_orbital": {"eV": -0.1, "percent_on_the_guest": 0}, "lowest_empty_orbital": {"eV": 4.81, "percent_on_the_guest": 21}}, "0": {"is_settled": false, "nearest_atoms_Å": {"N": [1.92, 1.93, 2.0, 2.46]}, "guest_off_its_site_Å": 0.07, "largest_move_of_a_host_atom_Å": 0.46}, "-1": {"is_settled": false, "nearest_atoms_Å": {"N": [1.99, 2.04, 2.14, 2.61]}, "guest_off_its_site_Å": 0.24, "largest_move_of_a_host_atom_Å": 0.62, "the_cell's_moment_μB": 0, "highest_filled_orbital": {"eV": 2.64, "percent_on_the_guest": 29}, "lowest_empty_orbital": {"eV": 4.78, "percent_on_the_guest": 19}}, "-2": {"is_settled": false, "nearest_atoms_Å": {"N": [2.12, 2.16, 2.44, 2.52]}, "guest_off_its_site_Å": 0.3, "largest_move_of_a_host_atom_Å": 0.64, "the_cell's_moment_μB": 1, "moment_on_the_guest_μB": 0.17, "highest_filled_orbital": {"eV": 3.3, "percent_on_the_guest": 33}, "lowest_empty_orbital": {"percent_on_the_guest": 32}}}}, "HSE06": {"moments_and_shares": "Hirshfeld's and Voronoi's, in our DFT code", "nearest_atoms_of_the_replaced_atom_Å": {"N": [1.88, 1.88, 1.93, 1.96]}, "by_charge": {"+1": {"nearest_atoms_Å": {"N": [1.85, 1.85, 1.9, 1.91]}, "guest_off_its_site_Å": 0.0, "largest_move_of_a_host_atom_Å": 0.04, "the_cell's_moment_μB": 0, "highest_filled_orbital": {"eV": -0.12, "percent_on_the_guest": 0}, "lowest_empty_orbital": {"eV": 5.78, "percent_on_the_guest": 10}}, "-1": {"nearest_atoms_Å": {"N": [1.97, 2.0, 2.1, 2.65]}, "guest_off_its_site_Å": 0.24, "largest_move_of_a_host_atom_Å": 0.65, "the_cell's_moment_μB": 0, "highest_filled_orbital": {"eV": 2.85, "percent_on_the_guest": 28}, "lowest_empty_orbital": {"eV": 5.66, "percent_on_the_guest": 17}}, "-3": {"nearest_atoms_Å": {"N": [2.12, 2.33], "Al": [2.74]}, "guest_off_its_site_Å": 0.47, "largest_move_of_a_host_atom_Å": 0.67, "the_cell's_moment_μB": 0, "highest_filled_orbital": {"eV": 3.25, "percent_on_the_guest": 35}, "lowest_empty_orbital": {"eV": 5.78, "percent_on_the_guest": 17}}}}, "DD-RSH-CAM": {"moments_and_shares": "Hirshfeld's and Voronoi's, in our DFT code", "nearest_atoms_of_the_replaced_atom_Å": {"N": [1.87, 1.87, 1.94, 1.96]}, "by_charge": {"+1": {"nearest_atoms_Å": {"N": [1.85, 1.85, 1.9, 1.91]}, "guest_off_its_site_Å": 0.0, "largest_move_of_a_host_atom_Å": 0.04, "the_cell's_moment_μB": 0, "highest_filled_orbital": {"eV": -0.14, "percent_on_the_guest": 0}, "lowest_empty_orbital": {"eV": 6.68, "percent_on_the_guest": 9}}, "-1": {"nearest_atoms_Å": {"N": [1.95, 1.98, 2.09, 2.7]}, "guest_off_its_site_Å": 0.24, "largest_move_of_a_host_atom_Å": 0.67, "the_cell's_moment_μB": 0, "highest_filled_orbital": {"eV": 3.04, "percent_on_the_guest": 29}, "lowest_empty_orbital": {"eV": 6.59, "percent_on_the_guest": 17}}, "-3": {"nearest_atoms_Å": {"N": [2.12, 2.32, 2.41], "Al": [2.74]}, "guest_off_its_site_Å": 0.47, "largest_move_of_a_host_atom_Å": 0.67, "the_cell's_moment_μB": 0, "highest_filled_orbital": {"eV": 3.46, "percent_on_the_guest": 36}, "lowest_empty_orbital": {"eV": 6.66, "percent_on_the_guest": 17}}}}}, "structure": {"host": {"relaxed_in": "r²SCAN", "relaxed_by": "our DFT code", "cell": {"a": 10.037, "b": 6.322, "c": 7.426, "beta": 132.42}, "sites": [["Sc", "2a", 0, 0, 0], ["Al", "2a", 0.0914, 0, 0.6677], ["Al", "2a", 0.5068, 0, 0.0055], ["Al", "2a", 0.5827, 0, 0.6645], ["Al", "4b", 0.2545, 0.253, 0.5017], ["Al", "4b", 0.3413, 0.2476, 0.1728], ["N", "2a", 0.2063, 0, 1.0004], ["N", "2a", 0.2828, 0, 0.6684], ["N", "2a", 0.7005, 0, 0.0034], ["N", "2a", 0.7621, 0, 0.6476], ["N", "4b", 0.0329, 0.2643, 0.1804], ["N", "4b", 0.4455, 0.2523, 0.5034]], "starting_structure": "an ordered model of a disordered alloy, made by putting other elements into a structure from the Materials Project or the Crystallography Open Database and relaxing it with the learned potential PET-OMat"}, "defect_in_r²SCAN": {"supercell_vectors_Å": [[-5.012, 6.322, 5.48], [5.012, 6.322, -5.48], [-5.026, 6.322, -5.484]], "the_16_nearest_atoms_from_the_guest_by_charge_Å": {"+1, not settled": [["N", -0.62, 1.48, 0.96], ["N", -0.62, -1.48, 0.96], ["N", -0.56, 0.0, -1.84], ["N", 1.94, 0.0, -0.01], ["N", -2.97, 0.0, -0.03], ["Al", -2.53, 1.57, 0.92], ["Al", -2.53, -1.57, 0.92], ["Al", 2.48, 0.0, -1.89], ["Al", -2.51, 0.0, -1.86], ["Al", 2.53, 1.62, 0.93], ["Al", 2.53, -1.62, 0.93], ["Al", 0.01, 1.56, 2.74], ["Al", 0.01, -1.56, 2.74], ["Sc", -0.04, 3.18, -0.03], ["Sc", -0.04, -3.19, -0.03], ["Al", 0.0, 1.62, -2.77]], "0, not settled": [["N", -0.64, -1.51, 0.99], ["N", -0.71, 1.47, 1.04], ["N", -0.63, -0.06, -1.9], ["N", 2.46, -0.07, 0.02], ["N", -3.03, -0.05, -0.01], ["Sc", 0.01, 3.08, 0.01], ["Al", -2.53, -0.05, -1.84], ["Al", -2.58, 1.52, 0.94], ["Al", -2.54, -1.6, 0.93], ["Al", 0.03, 1.52, 2.76], ["Al", 0.02, 1.55, -2.75], ["Al", 0.04, -1.6, 2.75], ["Sc", 0.0, -3.18, 0.0], ["Al", 2.58, -0.05, -1.87], ["Al", 0.02, -1.66, -2.75], ["Al", 2.64, 1.56, 0.95]], "-1, not settled": [["N", -0.62, -1.62, 0.98], ["N", -0.86, 1.4, 1.2], ["N", -0.69, -0.28, -2.01], ["N", 2.6, -0.31, 0.01], ["Sc", 0.0, 2.81, 0.04], ["Al", 0.0, 1.33, -2.73], ["N", -3.04, -0.22, -0.02], ["Al", 2.62, 1.33, 0.93], ["Al", -0.01, 1.35, 2.81], ["Al", -2.67, 1.36, 0.98], ["Al", -2.55, -0.25, -1.85], ["Al", 2.58, -0.25, -1.85], ["Al", -2.53, -1.75, 0.93], ["Al", 0.03, -1.77, 2.74], ["Sc", -0.02, -3.32, 0.0], ["Al", -0.01, -1.85, -2.77]], "-2, not settled": [["N", -0.85, -1.38, 1.36], ["N", -0.88, 0.1, -1.97], ["N", -0.91, 1.73, 1.45], ["N", 2.5, 0.09, 0.27], ["Sc", -0.11, -2.89, 0.23], ["Al", -0.11, -1.51, -2.5], ["Al", 2.46, 0.09, -1.62], ["Al", -0.13, 1.7, -2.53], ["Sc", -0.13, 3.08, 0.26], ["Al", -2.69, 0.1, -1.64], ["N", -3.14, 0.11, 0.21], ["Al", 2.55, -1.51, 1.2], ["Al", -2.69, -1.43, 1.2], ["Al", 2.54, 1.69, 1.2], ["Al", -0.11, -1.45, 3.02], ["Al", -2.7, 1.67, 1.21]]}}}, "notes": {"on all the methods": ["Charges from +1 to −5 were calculated, in a supercell of 64 atoms whose images lie 9.8 Å apart. There, at one mean-value k-point, away from Γ, VASP relaxed 136 defect structures with PBEsol, and then, with r²SCAN, the best at each charge that the defect held. A relaxation stops, often at its first step in the second functional, once it is predicted to gain under 4 meV more in the first or 8 meV in the second (16 after its first step), and that gain is counted. One that runs out of steps may have up to 50 meV left. The size correction (after Kumagai and Oba) uses a static permittivity of 8.4 to 10.1 by axis. Of the structures in PBEsol, 24 began from random distortions on the reported site, at charges of +1, −1, −2 and −3. Where PBEsol left other forms near the best there, the lowest few were relaxed in r²SCAN too. Last, 14 in PBEsol began from the best structure of a nearby charge. That stage found no clearly lower state that is counted. Since the first supercell's size can decide between close structures, three more of them, at charges of −1 and −3, were relaxed in r²SCAN in a larger one too. No clearly lower state came of that. Each of three sites of Al had its own search through the charges. The numbers here are for the site Al2, on which the defect costs least in r²SCAN, to within 0.05 eV, at a charge of 0. Of the five sites that Al has, only three were calculated.", "The levels on the other sites are only for information, and are from r²SCAN's energies in the first supercell, counted from HSE06's valence-band top.", "Only the nearest neighbours are listed, so longer bonds may be left out.", "An element's sites are numbered in the order in which the structure lists them.", "Every value leaves out spin–orbit coupling, which in r²SCAN hardly changes the host's gap.", "The host was relaxed with its symmetry kept. On a coarser k-mesh that both codes took, VASP's gap with the supercell's PAW files differs from our DFT code's in HSE06 by −0.011 eV (−0.2%), and in DD-RSH-CAM by −0.051 eV (−0.8%). The conduction-band bottom is set by our DFT code's gap, so depths below it from VASP's cells would change by as much against VASP's own.", "DD-RSH-CAM's share of exact exchange comes from the electronic permittivity in r²SCAN, and wasn't made self-consistent. Fitted to the screening in the random-phase approximation on r²SCAN's bands, its inverse range is 1.42 Å⁻¹.", "The search can still miss a lower structure. In 91 settled defects of a random sample, twelve further random starting structures at each charge that they held lowered the least energy at some Fermi level by over 0.1 eV in 11, in r²SCAN's first supercell. The median of those falls was 0.4 eV (17% of the gap), and the largest 1.9 eV. Counting unstable charges too, 27 of 424 states fell by over 0.1 eV. This record's values include no such further random structures.", "To scale any error here, 0.1 eV is 1.9% of this crystal's gap in HSE06. The tests and other runs of ours that the methods' notes cite mostly used earlier builds of the programs."], "on r²SCAN": ["Aligned by the mean electrostatic potential, HSE06's valence-band top lies 0.62 eV below r²SCAN's, and its conduction-band bottom 0.05 eV above r²SCAN's, whose gap is 4.67 eV with the supercell's settings. Unless it is said below, a deep level stays put while those edges move, so its depth changes by that edge's shift.", "With r²SCAN, VASP also relaxed the states that are stable or nearly so in a larger supercell, of 128 atoms whose images lie 11.9 Å apart, and corrected them likewise. That changed their energies by +0.01 eV at +1, +0.06 eV at 0 with the electron trapped, +0.15 eV at −1, +0.20 eV at −2 and +0.47 eV at −3. The results include those changes, while the structures and the relaxation that follows a capture are the first cell's. Any other charge takes the change of the nearest one that was repeated without a trapped carrier. Counting from the valence-band top, the first cell alone gave (+1/0) at 4.05 eV; (0/−1) unsettled at 4.60 eV; (−1/−3) at 5.20 eV. Not all of that is settled.", "The charges' crossing (+1/−1) lies 4.39 eV above the valence-band top.", "At a charge of +1, it has 4 N at 1.87 to 1.94 Å, where Al had 4 N at 1.87 to 1.95 Å. At a charge of −1, it has 3 N at 1.99 to 2.14 Å, where Al had 4 N at 1.87 to 1.95 Å (of which 1 N is now 2.61 Å away). At a charge of −2, with one unpaired electron and 64% of the atoms' spin on one Ge, one N and one Sc, it has 4 N at 2.12 to 2.52 Å, where Al had 4 N at 1.87 to 1.95 Å, and lies 0.3 Å off the site. At a charge of 0 the defect has the localised electron. 34% of its orbital is on one Ge, with 50% in all on four N nearby. The Ge's 4 bonds to N, of 1.87 to 1.94 Å, lengthen by between 0.05 and 0.52 Å.", "These energies put the crystal 84 meV per atom above its competing phases of other formulas, so it is taken as level with them, which narrows the chemical potentials' range or fixes them.", "The following capture's numbers are only for information, and aren't settled, since the energy of one of its two charges isn't. At a charge of 0 the defect can capture a hole from the valence-band top, which frees 4.11 eV. The atoms then move, by 2.7 amu^½ Å in mass-weighted distance, and give 1.77 eV to phonons, so the emission peaks at 2.34 eV. Of that relaxation, 0.26 eV is the correction for the cell's size, mostly for the ions' polarisation beyond it. The motion and its forces are only those within the cell. By the forces that set off that motion, the phonons' mean energy is 52 meV, and so the Huang–Rhys factor is 34. That makes the band 0.71 eV wide at half its height in the cold, and 0.82 eV at 300 K. The two states' parabolas cross 0.78 eV up, which is the classical barrier to capture without light. Any error in HSE06's gap passes into these energies.", "That near the conduction-band bottom, and at so high a charge, (−1/−2) may not lie in the gap at all, given the error of the correction for the cell's size.", "At a charge of 0 the electron is loosely trapped. In our tests such ones came out up to 1.1 eV deeper than in HSE06, so that charge's energy and levels aren't settled.", "These numbers aren't settled, and are only for information. The charges that came out stable are +1, 0, −1 and −2. With the Fermi level at the valence-band top, the formation energy came out at 2.08 eV at a charge of 0. A localised carrier's energy is from an orbital of the distorted cell without it, and moves with its band edge from r²SCAN to HSE06. Counted from the valence-band top, the runs put the level (+1/0) at 4.11 eV and the level (0/−1) at 4.68 eV.", "With the Fermi level at the valence-band top, the formation energy is 29.38 eV at a charge of −5. By these runs that charge is never stable, and in a larger cell the defect may not keep it.", "N₂ is taken as no richer than at 1000 K and 1 bar, and all else is at 0 K. With the Fermi level less than 2.03 eV above the valence-band top its energy is below zero, so it would form until it had pushed the Fermi level back. No growth is in equilibrium with so unstable a crystal. ", "At a charge of −3 and −4, where it isn't stable, the last carriers may be the band's own, which only so small a cell holds near the defect. The size correction reaches 3.0 eV in the first supercell, so the energy at a charge of −3 and −4 is less sure. The level (−1/−2) lies inside r²SCAN's own conduction band, and would leave the gap if it moved with that edge to HSE06's. HSE06 often makes so wide a gap too narrow, by a few tenths of an eV or, in the widest, by over 2 eV, so levels may lie further from one edge or both than is given, and one just inside the true gap may be missed. The edges' error also passes into the formation energies of charged states, and of those with a shallow or localised carrier.", "The chemical potentials rest on energies at 0 K in r²SCAN, by our DFT code, of the elements, the host and any competing phases, each relaxed within its symmetry and searched for lower magnetic states in small cells. Those phases were picked from lists of known and predicted crystals by earlier calculations and learned potentials' estimates, so one may have been missed. Unmeasured cells that seem to be only the host with a little of the guest weren't counted."], "on HSE06": ["Our DFT code then relaxed the perfect cell and nine of the defect's structures in HSE06, on the same lattice. The perfect cell's atoms moved by up to 0.01 Å, which gained 0.01 eV, and the defect's structures were given the same moves beforehand. The valence-band top and the gap of 5.35 eV are HSE06's by our DFT code for the crystal's own cell, whose atoms were relaxed likewise, but on a k-mesh and with its symmetry kept. That hardly changed the gap.", "At each structure's end our DFT code searched for a lower electronic state, with the net spin free. The atoms were held in that search, so it can miss a state that is lower only once they have moved. For the states that count it found none more than 0.03 eV lower.", "At a charge of 0 the defect was also relaxed from the structure and spin that it has in DD-RSH-CAM, which gave no clearly lower state that it holds tightly.", "With r²SCAN, VASP also relaxed the states that are stable or nearly so in a larger supercell, of 128 atoms whose images lie 11.9 Å apart, and corrected them likewise. That changed their energies by +0.01 eV at +1, +0.06 eV at 0, +0.15 eV at −1, +0.20 eV at −2 and +0.47 eV at −3. HSE06 wasn't run in that cell, and its energies at those charges are given the same changes. Any other charge takes the change of the nearest one that was repeated without a trapped carrier. Where its own electron is spread and not trapped, that state takes the change of the one without it.", "As the Fermi level rises through the gap, the defect's charge goes from +1 to −1, then −3. (+1/−1) lies 4.42 eV above the valence-band top and 0.93 eV below the conduction-band bottom. It takes more than one electron at once (negative U), and there the charge 0 lies 0.39 eV higher. (−1/−3) lies 5.30 eV above the valence-band top and 0.04 eV below the conduction-band bottom. It takes more than one electron at once, but there the charge −2 lies 0.06 eV higher, so near that a negative U isn't shown.", "That study's energy at a charge of 0 isn't plain r²SCAN's, whose self-interaction tends to spread a carrier. The trapped electron's energy is taken from its orbital, as calculated in the same structure without that carrier. Not all of that study's levels are settled.", "At a charge of +1, it has 4 N at 1.85 to 1.91 Å, where Al had 4 N at 1.88 to 1.95 Å. At a charge of −1, it has 3 N at 1.97 to 2.10 Å, where Al had 4 N at 1.88 to 1.95 Å (of which 1 N is now 2.65 Å away). At a charge of −3, it has 3 N at 2.12 to 2.40 Å, where Al had 4 N at 1.88 to 1.95 Å (of which 1 N is now 2.93 Å away), and lies 0.5 Å off the site.", "The defect's own relaxation in HSE06 gained 0.02 eV at +1, 0.01 eV at 0, 0.02 eV at −1, 0.01 eV at −2, 0.02 eV at −3, 0.04 eV at −4 and 0.01 eV at −5. With self-interaction taken out, the study in r²SCAN traps an electron 1.24 eV from the conduction-band bottom, at a charge of 0. Methods can differ by half an eV or more on such a carrier, even on one structure.", "The following capture's numbers are only for information, and aren't settled, since one of its two states isn't counted as stable. At a charge of −1 the defect can capture a hole from the valence-band top, which frees 4.03 eV. The atoms then move, by 2.4 amu^½ Å in mass-weighted distance, and give 0.97 eV to phonons, so the emission peaks at 3.06 eV. Of that relaxation, 0.22 eV is the correction for the cell's size, mostly for the ions' polarisation beyond it. The motion and its forces are only those within the cell. By the forces that set off that motion, the phonons' mean energy is 65 meV, and so the Huang–Rhys factor is 15. That makes the band 0.59 eV wide at half its height in the cold, and 0.64 eV at 300 K. The two states' parabolas cross 2.4 eV up, which is the classical barrier to capture without light. Any error in HSE06's gap passes into these energies. This capture is at the level (0/−1), 4.03 eV above the valence-band top and 1.32 eV below the conduction-band bottom. That isn't among the levels above, since the state at a charge of 0 misses being stable by 0.39 eV where it comes nearest. In that state, with one unpaired electron and 63% of the atoms' spin on one Ge and two N, it has 3 N at 1.91 to 1.99 Å, where Al had 4 N at 1.88 to 1.95 Å (of which 1 N is now 2.46 Å away).", "That near the conduction-band bottom, and at so high a charge, (−1/−3) may not lie in the gap at all, given the error of the correction for the cell's size.", "HSE06 often makes so wide a gap too narrow, by a few tenths of an eV or, in the widest, by over 2 eV, so levels may lie further from one edge or both than is given, and one just inside the true gap may be missed."], "on DD-RSH-CAM": ["Our DFT code then relaxed the perfect cell and eight of the defect's structures in DD-RSH-CAM, on the same lattice. The perfect cell's atoms moved by up to 0.01 Å, which gained 0.01 eV, and the defect's structures were given the same moves beforehand. The valence-band top and the gap of 6.00 eV are DD-RSH-CAM's by our DFT code for the crystal's own cell, whose atoms were relaxed likewise, but on a k-mesh and with its symmetry kept. That hardly changed the gap. DD-RSH-CAM's share of exact exchange falls from 100% at short range to 22% at long range, which is the inverse of the crystal's electronic permittivity, and is half way between at 0.3 Å.", "At each structure's end our DFT code searched for a lower electronic state, with the net spin free. The atoms were held in that search, so it can miss a state that is lower only once they have moved. For the states that count it found none more than 0.03 eV lower.", "With r²SCAN, VASP also relaxed the states that are stable or nearly so in a larger supercell, of 128 atoms whose images lie 11.9 Å apart, and corrected them likewise. That changed their energies by +0.01 eV at +1, +0.06 eV at 0, +0.15 eV at −1, +0.20 eV at −2 and +0.47 eV at −3. DD-RSH-CAM wasn't run in that cell, and its energies at those charges are given the same changes. Any other charge takes the change of the nearest one that was repeated without a trapped carrier. Where its own electron is spread and not trapped, that state takes the change of the one without it.", "As the Fermi level rises through the gap, the defect's charge goes from +1 to −1, then −3. (+1/−1) lies 5.01 eV above the valence-band top and 0.99 eV below the conduction-band bottom. It takes more than one electron at once (negative U), and there the charge 0 lies 0.38 eV higher. (−1/−3) lies 5.87 eV above the valence-band top and 0.14 eV below the conduction-band bottom. It takes more than one electron at once, but there the charge −2 lies 0.05 eV higher, so near that a negative U isn't shown.", "That puts (+1/0) 1.24 eV and (−1/−2) 0.00 eV below HSE06's conduction-band bottom. That study's energy at a charge of 0 isn't plain r²SCAN's, whose self-interaction tends to spread a carrier. The trapped electron's energy is taken from its orbital, as calculated in the same structure without that carrier. Not all of that study's levels are settled.", "At a charge of +1, it has 4 N at 1.85 to 1.91 Å, where Al had 4 N at 1.87 to 1.96 Å. At a charge of −1, it has 3 N at 1.95 to 2.09 Å, where Al had 4 N at 1.87 to 1.96 Å (of which 1 N is now 2.70 Å away). At a charge of −3, it has 3 N at 2.12 to 2.41 Å, where Al had 4 N at 1.87 to 1.96 Å (of which 1 N is now 2.94 Å away), and lies 0.5 Å off the site.", "At a charge of −5 it can rearrange, but the best such structure that was found misses being stable by 0.79 eV where it comes nearest: it has 1 N at 2.20 Å and 3 Al at 2.44 to 2.61 Å, where Al had 4 N at 1.87 to 1.96 Å (of which 3 N are now 2.81 to 2.90 Å away), and lies 0.9 Å off the site, and one N atom has moved 1.2 Å away from the defect's site.", "The defect's own relaxation in DD-RSH-CAM gained 0.02 eV at +1, 0.03 eV at 0, 0.04 eV at −1, 0.04 eV at −2, 0.03 eV at −3, 0.11 eV at −4 and 0.03 eV at −5. With self-interaction taken out, the study in r²SCAN traps an electron 1.24 eV from the conduction-band bottom, at a charge of 0. Methods can differ by half an eV or more on such a carrier, even on one structure.", "The following capture's numbers are only for information, and aren't settled, since one of its two states isn't counted as stable. At a charge of −1 the defect can capture a hole from the valence-band top, which frees 4.63 eV. The atoms then move, by 2.7 amu^½ Å in mass-weighted distance, and give 1.00 eV to phonons, so the emission peaks at 3.64 eV. Of that relaxation, 0.22 eV is the correction for the cell's size, mostly for the ions' polarisation beyond it. The motion and its forces are only those within the cell. By the forces that set off that motion, the phonons' mean energy is 66 meV, and so the Huang–Rhys factor is 15. That makes the band 0.60 eV wide at half its height in the cold, and 0.65 eV at 300 K. The two states' parabolas cross 3.3 eV up, which is the classical barrier to capture without light. Any error in DD-RSH-CAM's gap passes into these energies. This capture is at the level (0/−1), 4.63 eV above the valence-band top and 1.37 eV below the conduction-band bottom. That isn't among the levels above, since the state at a charge of 0 misses being stable by 0.38 eV where it comes nearest. In that state, with one unpaired electron and 63% of the atoms' spin on one Ge and three N, it has 4 N at 1.92 to 2.11 Å, where Al had 4 N at 1.87 to 1.96 Å.", "That near the conduction-band bottom, and at so high a charge, (−1/−3) may not lie in the gap at all, given the error of the correction for the cell's size."]}, "run_times": ["HSE06 single point, with a search for lower states, in our DFT code, 2 runs (64 atoms): 113 to 163 s each on 8 vCPUs (AMD EPYC, Intel Xeon).", "HSE06 relaxation, with a search for lower states, in our DFT code, 10 runs (64 atoms): 65 to 745 s each on 8 vCPUs (AMD EPYC, Intel Xeon).", "HSE06 band edges of the host in our DFT code (16 atoms): 15 s on 16 vCPUs (AMD EPYC).", "HSE06 relaxation of the host's own cell in our DFT code (16 atoms): 73 s on 8 vCPUs (Intel Xeon).", "HSE06 band edges of the host in our DFT code (16 atoms): 43 s on 8 vCPUs (AMD EPYC).", "DD-RSH-CAM single point, with a search for lower states, in our DFT code, 2 runs (64 atoms): 198 to 483 s each on 8 vCPUs (AMD EPYC, Intel Xeon).", "DD-RSH-CAM relaxation, with a search for lower states, in our DFT code, 10 runs (64 atoms): 95 to 1,307 s each on 8 vCPUs (AMD EPYC, Intel Xeon).", "DD-RSH-CAM band edges of the host in our DFT code (16 atoms): 23 s on 16 vCPUs (AMD EPYC).", "DD-RSH-CAM relaxation of the host's own cell in our DFT code (16 atoms): 127 s on 8 vCPUs (Intel Xeon).", "DD-RSH-CAM band edges of the host in our DFT code (16 atoms): 192 s on 8 vCPUs (Intel Xeon).", "HSE06 single point of a reference in our DFT code, 2 runs (1 to 2 atoms): 12 to 21 s each on 8 vCPUs (AMD EPYC).", "r²SCAN single point, with a search for lower states, in our DFT code, 5 runs (64 atoms): 20 to 78 s each on 8 vCPUs (AMD EPYC, Intel Xeon).", "r²SCAN single point of a reference in our DFT code, 2 runs (1 to 2 atoms): 3 s each on 8 vCPUs (AMD EPYC).", "G₀W₀ of the host in our DFT code (16 atoms): 19 s on 16 vCPUs (AMD EPYC).", "G₀W₀ of a doped supercell in our DFT code (64 atoms): 116 s on 16 vCPUs (AMD EPYC)."]}